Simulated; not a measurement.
{"formula": "LiBaNiF6", "space_group": "Cc", "property": "band gap", "method": {"name": "HSE06, without phonons or spin–orbit coupling", "program": "dft", "known_error": "In our tests on 44 magnetic insulators of 3d metals, HSE06 missed the measured gap, mostly an edge of absorption, by 0.7 eV on average, and was usually too wide."}, "notes": ["The least direct gap is taken within one spin.", "HSE06's band edges were sought on its k-mesh, at points where the ground state's bands lie at or near their edges, and where its own levels pointed to a narrower gap. So a place that symmetry doesn't fix is usually taken from those bands, and is only rough.", "Excitations within a partly filled d shell can absorb light far below this gap.", "Coordinates of k are in the reciprocal axes of the conventional cell.", "The remaining notes are on the crystal's structure and ground state.", "r²SCAN+U can choose the wrong magnetic order, or give one to a crystal that really has none.", "With a U, an order of the d orbitals can distort a crystal far more than it really does."], "caution": "The crystal's structure or ground state is in some doubt; see the notes after the results.", "values": {"band_gap_eV": 3.25, "gap_type": "indirect, but nearly direct", "valence_top_at": "near k = (0.16, 0, 0.23)", "conduction_bottom_at": "zone-boundary point k = (0.5, 0.5, 0)", "least_direct_gap_eV": 3.28, "least_direct_gap_at": "near k = (0.3, 0.04, 0.4)", "sizes_of_the_largest_moments_within_atomic_spheres_μB": {"Ni": 0.85}}, "structure": {"cell": {"a": 5.051, "b": 9.178, "c": 11.127, "beta": 91.58}, "sites": [["Li", "4a", 0, 0.1557, 0], ["Ba", "4a", 0.0028, 0.4993, 0.2459], ["Ni", "4a", 0.0132, 0.1692, 0.499], ["F", "4a", 0.1409, 0.019, 0.4095], ["F", "4a", 0.1944, 0.3112, 0.3932], ["F", "4a", 0.2174, 0.3233, 0.9047], ["F", "4a", 0.3126, 0.1884, 0.592], ["F", "4a", 0.3498, 0.1959, 0.0899], ["F", "4a", 0.4077, 0.4939, 0.1092]], "relaxed_in": "r²SCAN+U (U = 2.4 eV on Ni)", "starting_structure": "a calculated one from the Open Quantum Materials Database"}, "ground_state": {"method": "r²SCAN+U", "program": "dft", "energy_above_hull_meV_per_atom": 47, "band_gap_eV": 1.37, "magnetic_order": "ferromagnetic", "kind_of_order_is_decided_in_this_method": false}, "notes_on_the_results": {"notes": ["Both edges belong to the majority spin.", "The remaining notes are on the crystal's structure and ground state.", "The crystal's relaxation began in space group P-31c with 18 atoms in the primitive cell, and didn't keep that symmetry.", "The magnetic order is undecided, since the lowest states are too close to rank with confidence.", "The gap depends on the order: in r²SCAN+U and on the same k-points, another state, with opposed spins and no net moment, has a gap that is 0.07 eV wider."]}, "run_times": {"this_property": ["HSE06 single point with band energies (18 atoms, 30 k-points, bands at 6 k-points, spin-polarised): 2.2 min on 16 vCPUs (Intel Xeon)."]}}